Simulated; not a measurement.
{"formula": "CaZrN2", "space_group": "R-3m", "property": "elastic stiffness", "method": {"name": "r²SCAN, from the stresses under strains of about 1% with the atoms relaxed, at 0 K", "program": "dft", "known_error": "In our tests of r²SCAN on semiconductors and insulators without moments, the bulk modulus was typically 6% from the measured one (167 crystals), and the shear modulus 4%, mostly too high (57)."}, "notes": ["The constants are the independent ones, in Voigt's notation, with x along a and y in the plane of a and b.", "The first three moduli are a polycrystal's, as Hill's means of Reuss's and Voigt's bounds, and they give the sound speeds and the Debye temperature. The hydrostatic bulk modulus is a single crystal's, in the limit of zero pressure. The minimum conductivity is Cahill's estimate of what vibrations alone would carry in the same solid fully disordered, at high temperature, and isn't the crystal's.", "An elastically stable crystal can still have unstable vibrations."], "structure": {"cell": {"a": 3.31, "c": 16.788}, "sites": [["Ca", "3a", 0, 0, 0], ["Zr", "3b", 0, 0, 0.5], ["N", "6c", 0, 0, 0.2383]], "relaxed_in": "r²SCAN", "starting_structure": "a calculated one from the Materials Project"}, "values": {"bulk_modulus_GPa": 175, "shear_modulus_GPa": 133, "young_modulus_GPa": 319, "poisson_ratio": 0.2, "elastically_stable": true, "elastic_constants_GPa": {"C11": 381, "C12": 89.1, "C13": 72.2, "C33": 350, "C44": 117, "C14": 1.6}, "density_g_per_cm3": 4.98, "hydrostatic_bulk_modulus_GPa": 175, "bulk_modulus_bounds_GPa": [175, 175], "shear_modulus_bounds_GPa": [133, 134], "universal_anisotropy_index": 0.07, "bulk_over_shear_modulus": 1.31, "young_moduli_along_x_y_z_GPa": [351, 351, 328], "linear_compressibilities_along_x_y_z_per_TPa": [1.8, 1.8, 2.11], "longitudinal_sound_speed_km_per_s": 8.42, "transverse_sound_speed_km_per_s": 5.18, "mean_sound_speed_km_per_s": 5.71, "debye_temperature_K": 718, "minimum_lattice_thermal_conductivity_W_per_m_K": 1.9}, "ground_state": {"method": "r²SCAN", "program": "dft", "energy_above_hull_meV_per_atom": 0, "magnetic_order": "none"}, "notes_on_the_results": {"notes": ["The remaining notes are on the crystal's structure and ground state.", "At its size, the gap in r²SCAN is typically 20 to 40% too narrow, by our tests, and can be under half the real one."]}, "run_times": {"this_property": ["r²SCAN relaxation in a fixed cell for the elastic constants, 4 runs (4 atoms, 1,323 k-points, 3 steps): 9 to 11 s each on 16 vCPUs (AMD EPYC), summing to 40 s."]}}